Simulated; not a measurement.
{"formula": "Sc2RhPt5", "space_group": "Pbam", "property": "optical response and colour of a metal", "method": {"name": "r²SCAN", "program": "dft", "known_error": "In our tests on 21 metals, its reflectance near 633 nm missed the measured one by 4 percentage points in the median, but by 19 to 28 in copper, TiN and AuAl₂, and in an earlier test by 38 in VN."}, "notes": ["The spectrum is that of independent particles, without local fields or spin–orbit coupling. The free electrons' damping isn't calculated, but taken as 0.1 eV. The transitions between bands are smeared by 0.1 eV, and their lifetimes, which would smooth peaks and dips, are left out.", "A reflectance is a flat surface's at normal incidence, and the colour is that of its mirror reflection in daylight. They and ε are means over polarisations. The film is free-standing and has that mean ε, and the sunlight is AM1.5G. The sphere is far smaller than the wavelength, and a value for a range is a mean over photon energy.", "The lowest plasmon is taken as the first energy at which ε₁ rises through zero with an ε₂ under 2, or under 5 if that zero is sharp. The strongest peak of energy loss can lie far higher. Over 8 eV ε₁ often grazes zero, so the plasmon can be many eV wide, and another zero could have counted. Its energy hasn't been tested against measurement."], "values": {"unscreened_plasma_energy_of_free_electrons_eV": 4.75, "least_unscreened_plasma_energy_over_polarisations_eV": 4.54, "polarisation_of_plasmon_and_onset": "none, as they are those of the mean ε", "lowest_plasmon_eV": 11.61, "interband_onset_eV": null, "reflectance_percent": {"450 nm": 59, "550 nm": 58, "633 nm": 50, "650 nm": 50}, "permittivity_at_633_nm": {"ε1": 12, "ε2": 22}, "interband_ε2": {"0.5 eV": 22, "0.75 eV": 41, "1 eV": 30, "1.25 eV": 21, "1.5 eV": 20, "2 eV": 22, "3 eV": 30, "5 eV": 9.1}, "colour_CIELAB": {"L*": 80, "a*": -3, "b*": -3, "C*": 5}, "sunlight_absorbed_by_an_opaque_piece_percent": 41, "daylight_through_a_10_nm_film_percent": 14, "width_of_hyperbolic_range_eV": 0.0, "absorption_of_a_small_sphere_in_water_um2_per_um3": {"400 to 700 nm": 7.9, "700 to 1350 nm": 5.4}, "mean_interband_ε2_from_800_to_2500_nm": 28}, "structure": {"cell": {"a": 5.612, "b": 11.231, "c": 3.951}, "sites": [["Sc", "4g", 0.2446, 0.1235, 0], ["Rh", "2b", 0, 0, 0.5], ["Pt", "2d", 0, 0.5, 0.5], ["Pt", "4g", 0.2489, 0.3764, 0], ["Pt", "4h", 0.003, 0.7509, 0.5]], "relaxed_in": "r²SCAN", "starting_structure": "a calculated one from the Alexandria database"}, "ground_state": {"method": "r²SCAN", "program": "dft", "energy_above_hull_meV_per_atom": 1, "magnetic_order": "none"}, "notes_on_the_results": {"notes": ["The free electrons' plasma energy is 4.75 eV (4.9 along a, 4.8 along b and 4.5 along c). The mean ε₁ first rises through zero at 1.30 eV, but with an ε₂ of 21 that is too damped to count as a plasmon. The lowest zero that is sharp, or has little loss, is the plasmon at 11.61 eV.", "Up to 8 eV, the mean ε₂ of the transitions between bands has local peaks of 41 at 0.8 eV, 33 at 2.8 eV and 16 at 4.2 eV. It is already over 1 at 0.3 eV, the lowest energy that is looked at, so no onset is given. A clear window, in which it stays under 1 just above the plasmon, is looked for only where the plasmon lies under 5 eV.", "Between 0.5 and 5 eV, a small sphere of it in water absorbs with its most prominent peak at 1.48 eV, where its cross-section for each volume is 6.6 μm² per μm³ and ε is 4.1 + 20i for the polarisation that absorbs most. By 5 eV that cross-section has risen further, to 52. The sphere's plasmon needs ε₁ near −3.5 and a small ε₂.", "From 1.24 eV to 1.35 eV, ε₁ is negative for one polarisation and positive for another, and that is the widest of several such stretches. But to count as hyperbolic it has to be larger in size than ε₂ in both, and no such range is 0.05 eV wide. Within that stretch it comes nearest at 1.29 eV, where ε is −2.5 + 23i along a, −0.62 + 20i along b and 2.0 + 21i along c."]}, "run_times": {"this_property": ["r²SCAN single point with independent-particle optics (16 atoms, 240 k-points, 120-point k-mesh for the optics, 288 bands, k·p interpolation between the k-points): 8.7 min on 4 vCPUs (Intel Xeon)."]}}